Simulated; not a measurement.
{"formula": "Lu5Tc2O12", "space_group": "C2/m", "property": "refractive index and optical absorption", "method": {"name": "r²SCAN by independent particles, moved to HSE06's gap, without excitons, local fields, phonons or spin–orbit coupling", "program": "dft", "known_error": "We have no test on magnets, and in our tests on 54 other crystals with direct gaps over 1.2 eV, it missed the refractive index measured below the gap by 3% on average."}, "notes": ["r²SCAN puts lutetium's filled 4f level too high, so it may form the valence top here or mix into it, where a real crystal's doesn't.", "The onsets share the error of HSE06's gap. In our one test on a magnet of a 4d or 5d metal HSE06's gap was about 2 eV wider than the measured one, and in 44 magnetic insulators of 3d metals it missed by 0.7 eV on average.", "Coordinates of k are in the reciprocal axes of the conventional cell.", "The remaining notes are on the crystal's structure and ground state.", "r²SCAN can choose the wrong magnetic order, or give one to a crystal that really has none."], "caution": "Some of these results are doubtful; see the notes after them.", "values": {"refractive_index_at_long_wavelengths": 2.33, "electronic_permittivity": 5.41, "refractive_index_at_589_nm": 2.04, "refractive_index_at_589_nm_by_polarisation": {"along b": 1.76, "at 7° from c": 2.16, "nearly perpendicular to the bc plane": 2.43}, "birefringence_at_long_wavelengths": 0.31, "birefringence_at_589_nm": 0.667, "abbe_number": null, "onset_of_direct_absorption_at_1_per_μm_eV": 1.65, "onset_above_band_gap_eV": 0.27, "onset_of_direct_absorption_at_10_per_μm_eV": 1.99, "direct_absorption_at_589_nm_per_μm": 11, "efficiency_of_an_ideal_solar_cell_0.5_μm_thick_by_direct_absorption_percent": 20.9}, "structure": {"cell": {"a": 12.114, "b": 5.598, "c": 7.311, "beta": 107.83}, "sites": [["Lu", "2a", 0, 0, 0], ["Lu", "4i", 0.3026, 0, 0.1403], ["Lu", "4i", 0.314, 0, 0.6766], ["Tc", "4h", 0, 0.2195, 0.5], ["O", "4i", 0.0025, 0, 0.2954], ["O", "4i", 0.4992, 0, 0.3176], ["O", "8j", 0.1529, 0.252, 0.072], ["O", "8j", 0.1668, 0.2539, 0.5867]], "relaxed_in": "r²SCAN", "starting_structure": "a guess, made by putting other elements into another crystal's structure, and relaxing or resizing it with learned potentials"}, "ground_state": {"method": "r²SCAN", "program": "dft", "energy_above_hull_meV_per_atom": 0, "magnetic_order": "ferrimagnetic"}, "notes_on_the_results": {"notes": ["Every transition is moved up by 1.21 eV, which makes the least direct gap 1.55 eV, as in HSE06. The band gap in HSE06 is 1.37 eV, and without a phonon or the flip of a spin nothing is absorbed between the two.", "The transition across r²SCAN's least direct gap, at the zone-boundary point k = (1, 0, −0.5), is forbidden or nearly so: its Kane energy 2|p|²/m is under 0.01 eV. No transition at that point up to 3.0 eV higher has a mean Kane energy of 1 eV.", "Some polarisation reaches 1 per μm at 1.61 eV, and at 1.85 eV all of them do, a spread of 0.24 eV. The first polarisation lies perpendicular to the ab plane and the last along b, 90° apart.", "Up to 9 eV, the mean ε₂, smoothed by 0.1 eV, has peaks of 2.5 at 2.1 eV, 1.5 at 2.9 eV, 2.1 at 3.6 eV and 5.8 at 4.8 eV.", "Light of 589 nm lies above the direct gap, so the index there is the real part of a complex one, which we haven't tested and which can change fast with the wavelength. The mean index doesn't rise from 656 nm to 486, where it is 2.66 and 2.38, so it has no Abbe number.", "Sunlight (AM1.5G) offers 33.8 mA/cm² above the band gap of 1.37 eV, of which a film 500 nm thick on a mirror, with no reflection at its front, absorbs 21.3 by direct transitions. With only the radiative loss of a perfect absorber with that gap, a film's efficiency would be 20.9%. That is as uncertain as the absorption near the edge.", "The shift exceeds the gap that it corrects, so the strength of the absorption near the edge is uncertain. Where that absorption is strong, the index is uncertain too, even at long wavelengths. In a magnet one shift for all transitions is crude, and those within an ion's own shell, which colour many such crystals, are missing. Its magnetic order, with its orbitals, has less symmetry than the given structure, and so adds to any difference between polarisations. Domains, or warmth, would average that part out.", "HSE06 can hold up moments and open a false gap in a compound of a 4d or 5d metal that is really a metal, as many ruthenates and molybdates are.", "The remaining notes are on the crystal's structure and ground state.", "In its magnetic order, a distortion shifts atoms by up to 0.04 Å, which is averaged out in the structure that is given.", "Without a U, the gap in r²SCAN of a compound with moments on an open d shell can be several times too narrow."]}, "run_times": {"this_property": ["HSE06 single point with band energies (19 atoms, 36 k-points, bands at 4 k-points, spin-polarised): 1.9 min on 16 vCPUs (Intel Xeon).", "r²SCAN single point with independent-particle optics (19 atoms, 200 k-points, 100-point k-mesh for the optics, 202 bands, k·p interpolation between the k-points, spin-polarised): 2.4 min on 16 vCPUs (Intel Xeon).", "r²SCAN single point with independent-particle optics (19 atoms, 200 k-points, 1 k-point for the optics, 57 empty bands, spin-polarised): 3.2 min on 16 vCPUs (Intel Xeon).", "Together these used 2.0 vCPU-hours."]}}